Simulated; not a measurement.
{"title": "SiH₂Cl₂(g) → SiHCl₂* + H*, at the two atoms of one dimer (bare Si and bare Si) on Si₀.₂₅Ge₀.₇₅(001)-2×1", "sort": "dissociative adsorption", "process": "epitaxy on Si₀.₂₅Ge₀.₇₅ from the vapour, or its doping, pretreatment or contamination", "equation": "SiH₂Cl₂(g) → SiHCl₂* + H*", "surface": "Si₀.₂₅Ge₀.₇₅(001)-2×1: rows of dimers, eight to a cell. It is clean. The site is the two atoms of one dimer (Si and Si), which are bare. In the equation, * marks a group on the surface.", "molecules": ["dichlorosilane"], "series": [{"series": "dissociative adsorption, as the crystal changes (reaction: SiH₂Cl₂(g) → SiHCl₂* + H*; face: (001)-2×1; cover of the other sites: none; site: the two atoms of one dimer)", "what_changes": "the crystal", "here": "Si₀.₂₅Ge₀.₇₅, at the two atoms of one dimer (bare Si and bare Si)"}, {"series": "dissociative adsorption, as the reaction changes (crystal: Si₀.₂₅Ge₀.₇₅; face: (001)-2×1; cover of the other sites: none; at the two atoms of one dimer (bare Si and bare Si))", "what_changes": "the reaction", "here": "SiH₂Cl₂(g) → SiHCl₂* + H*"}, {"series": "dissociative adsorption, as the strain changes (reaction: SiH₂Cl₂(g) → SiHCl₂* + H*; crystal: Si₀.₂₅Ge₀.₇₅; face: (001)-2×1; cover of the other sites: none; at the two atoms of one dimer (bare Si and bare Si))", "what_changes": "the strain", "here": "none"}], "method": {"slab": "The slab has 7 atomic layers, and was built at the weighted mean of the r²SCAN+rVV10 lattice constants of Si and Ge. Its atoms are in one fixed random arrangement, apart from the site's, and other arrangements would give other values. Its lowest two layers are held, as is the underside's ending of H. The top's reconstruction and cover were chosen, and weren't tested against others. For this record DFT relaxed all but the 64 held atoms of the slab's 144 (Ge₈₃Si₂₉H₃₂), in a periodic cell of 15.84 by 15.84 Å at 90° (2.51 nm²) that is 27.5 Å high.", "dft": "Plane-wave PAW DFT in our DFT code, with a cutoff of 510 eV (around which the plane waves fade out), the single k-point (0.25, 0.25), Gaussian smearing of 0.02 eV and a dipole correction. Each gas is one molecule in a box, at the same cutoff. Structures were converged on r²SCAN+rVV10's own forces, to 0.03 eV/Å unless a doubt says otherwise, by our optimiser, in which a learned potential only chooses the next point. Each energy is then a single point with a search for lower electronic states, magnetic ones included. The values in HSE06-D3(BJ), rev-vdW-DF2 and RPBE are such single points on r²SCAN+rVV10's structures, and not those methods' own minima or saddles. RPBE has no dispersion term, so can put a state that dispersion binds, as it does a large adsorbed molecule, far too high.", "search": "Paths were searched with the potential PET-MAD (PET-MAD-S 1.6, learned from r²SCAN without spin), with D3(BJ) added. From 2 choices of reacting atoms it relaxed 207 poses with the bonds half made, tried to climb from 28 of them to saddles, and drove the bonds from 20 other starts, and found 14 paths, repeats included. Some of those tries were on this slab with its other bare atoms of group IV capped by H, since the potential can let them catch the fragments. A saddle from there was only a first guess on the bare slab. 2 of the lowest paths were then tried in DFT. The record gives one that runs downhill from the gas if there is one, and otherwise the lowest, preferring those without side reactions. Each saddle has a negative curvature in DFT, and was followed down on both sides. A lower path, or another reaction altogether, may exist. Any barrier between the gas and the path's start wasn't searched for in DFT.", "zero_point_terms": "They are harmonic, from the vibrations of 11 atoms at and around the reacting bonds, with all the others held. Each is for r²SCAN+rVV10's own states, and needn't suit a method whose value is between others.", "warnings": "The optimiser's points go through the program's interface for dynamics, which can warn of a trajectory's energy whenever the search jumps to an unrelated structure. A real change of electronic state at a given structure shows against its single point, and is then listed as a doubt."}, "known_errors": ["This sort of step missed our check against measurements. Against 3 measured activation energies of hydrides' and HCl's sticking on Si(001) and Ge(001), with zero-point terms added and the lowest of our mechanisms for each, r²SCAN+rVV10 was off by 0.33 eV on average (98% of their mean size), and too low in each. On the same structures the error was 0.26 eV (77%) in HSE06-D3(BJ), 0.21 eV (62%) in rev-vdW-DF2, 0.19 eV (57%) in RPBE. An apparent activation energy of sticking is only a rough measure of the saddle's energy from the gas.", "In 94 random steps of this kind, a second search with two to four times the tries found a path more than 0.1 eV lower, or one with no barrier, in 6, where barriers averaged 1.0 eV. Six slower ones hadn't ended, and neither search can find a mechanism that wasn't among its routes.", "On our structures, mostly of non-metals, VASP's single points repeated 133 of r²SCAN+rVV10's barriers to 0.008 eV on average (1% of their mean size), and 159 reaction energies to 0.012 eV (1%). A finer k-mesh moved such values by under 0.01 eV on average (under 1%), and by 0.17 eV at most.", "Energies are electronic ones, extrapolated to no smearing, with no zero-point, thermal or entropy terms and no spin–orbit coupling. They hold for this slab and coverage, and the slab's size wasn't varied for this case."], "doubts": ["Some of these results are doubtful; see the notes after them."], "reacting_bonds": {"site_and_mechanism": "SiHCl₂ goes to a surface Si atom and H to the other", "bonds_to_form": ["Si145–Si12", "H148–Si11"], "bonds_to_break": ["Si145–H148"]}, "outcome": "One saddle was found on the path.", "values": [{"quantity": "barrier", "definition": "The energy of the saddle less that of the adsorbed complex. The path itself starts 0.04 eV above the latter, and no barrier between those two was calculated.", "eV": {"r²SCAN+rVV10": 0.18, "HSE06-D3(BJ)": 0.22, "rev-vdW-DF2": 0.23, "RPBE": 0.09}, "agreement": "The slab's 3 methods with dispersion span 0.05 eV, or 28% of r²SCAN+rVV10's value.", "zero_point_term_to_add_eV": {"r²SCAN+rVV10": -0.01}}, {"quantity": "saddle's energy from the gas", "definition": "The energy of the saddle less that of the reactants apart. It's negative where the saddle lies below the gas's level.", "eV": {"r²SCAN+rVV10": -0.22, "HSE06-D3(BJ)": -0.35, "rev-vdW-DF2": -0.12, "RPBE": 0.39}, "agreement": "The slab's 3 methods with dispersion agree on the sign, and span 0.23 eV, or 105% of r²SCAN+rVV10's value. RPBE, without dispersion, has the opposite sign to r²SCAN+rVV10.", "zero_point_term_to_add_eV": {"r²SCAN+rVV10": -0.01}}, {"quantity": "reverse barrier", "definition": "The energy of the saddle less that of the path's end.", "eV": {"r²SCAN+rVV10": 2.12, "HSE06-D3(BJ)": 2.1, "rev-vdW-DF2": 1.96, "RPBE": 1.96}, "agreement": "The slab's 3 methods with dispersion span 0.16 eV, or 8% of r²SCAN+rVV10's value.", "zero_point_term_to_add_eV": {"r²SCAN+rVV10": -0.03}}, {"quantity": "largest rise", "definition": "Each method's own largest rise from one state to a later one, between the reactants and the products, among the states that it calculated. In r²SCAN+rVV10 it's from the adsorbed complex to the saddle.", "eV": {"r²SCAN+rVV10": 0.18, "HSE06-D3(BJ)": 0.22, "rev-vdW-DF2": 0.23, "RPBE": 0.39}, "agreement": "The slab's 3 methods with dispersion span 0.05 eV, or 28% of r²SCAN+rVV10's value.", "zero_point_term_to_add_eV": {"r²SCAN+rVV10": -0.01}}, {"quantity": "adsorption energy", "definition": "The energy of the adsorbed complex less that of the reactants apart. It's negative where the gas binds, before it reacts. Only places near the reacting sites were searched.", "eV": {"r²SCAN+rVV10": -0.4, "HSE06-D3(BJ)": -0.58, "rev-vdW-DF2": -0.35, "RPBE": 0.3}, "agreement": "The slab's 3 methods with dispersion agree on the sign, and span 0.23 eV, or 58% of r²SCAN+rVV10's value. RPBE, without dispersion, has the opposite sign to r²SCAN+rVV10.", "zero_point_term_to_add_eV": {"r²SCAN+rVV10": 0.0}}, {"quantity": "reaction energy", "definition": "The energy of the path's end less that of the reactants apart. It's negative where the step releases energy. The product is the minimum in which this path ends, and may not be the lowest.", "eV": {"r²SCAN+rVV10": -2.35, "HSE06-D3(BJ)": -2.45, "rev-vdW-DF2": -2.07, "RPBE": -1.57}, "agreement": "The slab's 3 methods with dispersion agree on the sign, and span 0.38 eV, or 16% of r²SCAN+rVV10's value. RPBE, without dispersion, has the same sign as r²SCAN+rVV10.", "zero_point_term_to_add_eV": {"r²SCAN+rVV10": 0.02}}, {"quantity": "reaction energy to the lowest product found", "definition": "The same equation's energy, to the lowest product of a separate search over sites and conformers, which a learned potential proposed and DFT relaxed. No path to that product was calculated. This case's series take this value. Its route or site, before it relaxed: SiHCl₂ goes to a surface Si atom and H to the other. In it Si11 is bonded to H148, Si12, Ge27 and Ge23; Si12 is bonded to Si145, Si11, Ge24 and Ge28; Si145 is bonded to H149, Cl146, Cl147 and Si12; H148 is bonded to Si11.", "eV": {"r²SCAN+rVV10": -2.49, "HSE06-D3(BJ)": -2.59, "rev-vdW-DF2": -2.24, "RPBE": -1.6}, "agreement": "The slab's 3 methods with dispersion agree on the sign, and span 0.35 eV, or 14% of r²SCAN+rVV10's value. RPBE, without dispersion, has the same sign as r²SCAN+rVV10."}], "rate_constants": {"about": "log₁₀ of rates in s⁻¹ over one saddle at one site, by harmonic transition-state theory. Each takes its method's energies, and r²SCAN+rVV10's quantum vibrations of the atoms that the zero-point terms cover, with those under 50 cm⁻¹ raised to that. The spread is that of the methods with dispersion. It isn't the whole error, since tunnelling, other paths, anharmonic motion and the other atoms' entropy are left out. None is given where a barrier is too low for the theory, or from a molecule that the method binds by under 3kT. They haven't been checked against measurements, and aren't rates of growth or etching.", "tables": [{"of": "From the gas over the saddle. It's for a free site and an ideal gas at 1 Torr, and holds while adsorbed molecules mostly desorb again. None is given where they would mostly fill the site.", "rates": [{"celsius": 300, "log10_per_second": {"r²SCAN+rVV10": 2.6, "HSE06-D3(BJ)": 3.8, "rev-vdW-DF2": 1.7, "RPBE": -2.8}, "spread_in_decades": 2.1}, {"celsius": 400, "log10_per_second": {"r²SCAN+rVV10": 2.4, "HSE06-D3(BJ)": 3.4, "rev-vdW-DF2": 1.6, "RPBE": -2.2}, "spread_in_decades": 1.8}, {"celsius": 500, "log10_per_second": {"r²SCAN+rVV10": 2.3, "HSE06-D3(BJ)": 3.2, "rev-vdW-DF2": 1.6, "RPBE": -1.7}, "spread_in_decades": 1.6}]}, {"of": "From the adsorbed complex over the saddle. The molecule can desorb instead, so this doesn't rank gases by how readily they react.", "rates": [{"celsius": 300, "log10_per_second": {"r²SCAN+rVV10": 10.5, "HSE06-D3(BJ)": 10.1, "rev-vdW-DF2": 10.0, "RPBE": null}, "spread_in_decades": 0.5}, {"celsius": 400, "log10_per_second": {"r²SCAN+rVV10": 10.7, "HSE06-D3(BJ)": 10.4, "rev-vdW-DF2": 10.3, "RPBE": null}, "spread_in_decades": 0.4}, {"celsius": 500, "log10_per_second": {"r²SCAN+rVV10": 10.9, "HSE06-D3(BJ)": 10.6, "rev-vdW-DF2": 10.5, "RPBE": null}, "spread_in_decades": 0.4}]}, {"of": "Backwards from the path's end over the saddle.", "rates": [{"celsius": 300, "log10_per_second": {"r²SCAN+rVV10": -5.5, "HSE06-D3(BJ)": -5.3, "rev-vdW-DF2": -4.1, "RPBE": -4.1}, "spread_in_decades": 1.4}, {"celsius": 400, "log10_per_second": {"r²SCAN+rVV10": -2.8, "HSE06-D3(BJ)": -2.6, "rev-vdW-DF2": -1.5, "RPBE": -1.6}, "spread_in_decades": 1.3}, {"celsius": 500, "log10_per_second": {"r²SCAN+rVV10": -0.7, "HSE06-D3(BJ)": -0.6, "rev-vdW-DF2": 0.3, "RPBE": 0.3}, "spread_in_decades": 1.0}]}]}, "notes": ["HSE06-D3(BJ)'s values are less sure, since the program warned of the surface before the step, the saddle, the path's end and the adsorbed complex (dispersion reference change)."], "states": {"about": "All of these are r²SCAN+rVV10's, unless a key names another method. An atom's number is its place in the cell, and a bonded neighbour is any atom within about 1.3 times the sum of the covalent radii, which at a saddle can be a mere contact. Energies count from the surface before the step, with any arriving gas far away. An imaginary wavenumber is from DFT's curvature along a direction that the optimiser's model gave, so its size is a lower limit. Stiff vibrations are the harmonic ones above 1300 cm⁻¹, of the atoms around the reacting bonds alone. Bader's charges are left out where their basins were doubtful, and on a slab with covalent bonds between like atoms, where their signs can mislead. Löwdin's are on another scale, and are too positive by the electrons that their orbitals miss, as their mean shows. A slab's gap and edges are those of the whole thin slab at its k-points, surface states and underside included, so they aren't the material's own. Those points omit Γ, so they can overstate even the slab's gap, and serve only to compare states. Where a molecule has no bound empty level, its LUMO is a state of its box. The dipole is the whole cell's, and is positive where its positive end is on top.", "in_order": [{"state": "the surface before the step", "is": "a minimum", "bonded_neighbours_Å": {"Si11": "Si12 2.33, Ge23 2.38, Ge27 2.40", "Si12": "Si11 2.33, Ge24 2.43, Ge28 2.43"}, "loewdin_charges_e": {"Si11": 0.25, "Si12": -0.07, "mean of all atoms": 0.03}, "gap_eV": {"r²SCAN+rVV10": 0.64, "HSE06-D3(BJ)": 1.0}, "band_edges_from_the_vacuum_eV": {"r²SCAN+rVV10": {"highest_filled": -5.18, "lowest_empty": -4.54}, "HSE06-D3(BJ)": {"highest_filled": -5.29, "lowest_empty": -4.29}}, "dipole_e_Å": -0.2}, {"state": "the arriving gas", "is": "a molecule of SiH₂Cl₂", "lengths_Å": {"Si145–H148": 1.47}, "stiff_vibrations_per_cm": [2268, 2280], "bonded_neighbours_Å": {"Si145": "H148 1.47, H149 1.47, Cl146 2.04, Cl147 2.04", "H148": "Si145 1.47"}, "loewdin_charges_e": {"Si145": 0.97, "H148": -0.08, "mean of all atoms": 0.07}, "homo_lumo_gap_eV": {"r²SCAN+rVV10": 7.38, "HSE06-D3(BJ)": 8.03}}, {"state": "the adsorbed complex", "is": "a minimum off the path, the lowest that was found with the gas whole, which may lie at another site", "energy_eV": -0.4, "lengths_Å": {"Si145–H148": 1.52, "H148–Si11": 1.97, "Si145–Si11": 3.17}, "stiff_vibrations_per_cm": [1898, 2274], "bonded_neighbours_Å": {"Si11": "Si12 2.38, Ge23 2.40, Ge27 2.42", "Si145": "H149 1.47, H148 1.52, Cl147 2.02, Cl146 2.03", "H148": "Si145 1.52"}, "loewdin_charges_e": {"Si11": 0.25, "Si145": 0.98, "H148": -0.09, "mean of all atoms": 0.03}, "gap_eV": {"r²SCAN+rVV10": 0.68, "HSE06-D3(BJ)": 1.04}, "dipole_e_Å": -0.11}, {"state": "the path's start", "is": "a minimum", "energy_eV": -0.36, "lengths_Å": {"Si145–Si12": 3.71, "H148–Si11": 1.86, "Si145–H148": 1.53}}, {"state": "the saddle", "is": "a saddle", "energy_eV": -0.22, "lengths_Å": {"Si145–Si12": 2.87, "H148–Si11": 1.67, "Si145–H148": 1.61}, "angles_deg": {"H148–Si145–Si12": 81, "Si145–H148–Si11": 119}, "imaginary_wavenumber_per_cm": 87, "stiff_vibrations_per_cm": [1602, 2272], "bonded_neighbours_Å": {"Si11": "H148 1.67, Si12 2.39, Si145 2.83, Ge23 2.41, Ge27 2.42", "Si12": "Si11 2.39, Si145 2.87, Ge28 2.42, Ge24 2.42", "Si145": "H149 1.47, H148 1.61, Cl147 2.04, Cl146 2.08, Si11 2.83, Si12 2.87", "H148": "Si145 1.61, Si11 1.67"}, "loewdin_charges_e": {"Si11": 0.26, "Si12": -0.13, "Si145": 0.94, "H148": -0.06, "mean of all atoms": 0.03}, "gap_eV": {"r²SCAN+rVV10": 0.71, "HSE06-D3(BJ)": 1.08}, "dipole_e_Å": -0.24}, {"state": "the path's end", "is": "a minimum", "energy_eV": -2.35, "lengths_Å": {"Si145–Si12": 2.32, "H148–Si11": 1.49, "Si145–H148": 3.77}, "stiff_vibrations_per_cm": [2159, 2213], "bonded_neighbours_Å": {"Si11": "H148 1.49, Si12 2.40, Ge23 2.42, Ge27 2.42", "Si12": "Si145 2.32, Si11 2.40, Ge28 2.40, Ge24 2.40", "Si145": "H149 1.48, Cl146 2.06, Cl147 2.06, Si12 2.32", "H148": "Si11 1.49"}, "loewdin_charges_e": {"Si11": 0.19, "Si12": 0.04, "Si145": 0.81, "H148": -0.04, "mean of all atoms": 0.03}, "gap_eV": {"r²SCAN+rVV10": 0.72, "HSE06-D3(BJ)": 1.08}, "dipole_e_Å": -0.33}]}, "structures": {"about": "Positions in Å of the reacting groups and the atoms that hold them, with the vacuum along +z. The slab is periodic in its plane, so two bonded atoms may be printed a cell apart. The minima and saddles are r²SCAN+rVV10's.", "the path's start": "Si11 8.93 7.95 14.87; Si12 11.21 7.97 15.56; Ge23 8.04 5.84 14.14; Ge24 11.81 6.10 14.12; Ge27 8.08 10.04 13.99; Ge28 11.75 9.78 14.02; Si145 8.41 8.42 17.96; Cl146 6.68 9.07 18.78; Cl147 9.00 6.66 18.77; H148 8.05 8.11 16.51; H149 9.46 9.44 18.04", "the saddle": "Si11 8.87 7.96 14.91; Si12 11.20 7.97 15.46; Ge23 8.05 5.83 14.13; Ge24 11.81 6.06 14.10; Ge27 8.08 10.05 14.00; Ge28 11.76 9.82 14.00; Si145 9.39 8.17 17.68; Cl146 7.79 8.52 18.96; Cl147 10.09 6.35 18.28; H148 8.32 8.05 16.49; H149 10.19 9.39 17.85", "the path's end": "Si11 8.66 7.96 15.23; Si12 11.06 7.94 15.19; Ge23 8.06 5.89 14.13; Ge24 11.81 5.98 14.03; Ge27 8.08 9.99 14.03; Ge28 11.76 9.88 13.96; Si145 11.93 7.96 17.34; Cl146 11.18 9.58 18.36; Cl147 11.36 6.22 18.28; H148 8.22 8.00 16.65; H149 13.40 8.04 17.43"}, "notes_on_the_results": {"doubts": ["The program warned of the lowest product in HSE06-D3(BJ) (dispersion reference change).", "A bare Si–Ge dimer tilts the other way in one of the two states of the reaction energy to the lowest product found. "]}, "run_times": ["relaxations with the learned potential PET-MAD and D3(BJ) (144 atoms): 37 s on 8 vCPUs (AMD EPYC).", "r²SCAN+rVV10 relaxation in our DFT code, with the learned potential PET-MAD choosing the steps, 12 runs (144 to 149 atoms): 97 to 289 s each on 16 vCPUs (AMD EPYC).", "r²SCAN+rVV10 single point in our DFT code, with a search for lower electronic states, 15 runs (144 to 149 atoms): 287 to 979 s each on 16 vCPUs (AMD EPYC, AMD EPYC 9755, Intel Xeon).", "search for the step's paths with the learned potential PET-MAD and D3(BJ), 2 runs (149 to 163 atoms): 1,845 to 7,343 s each on 16 vCPUs (AMD EPYC).", "r²SCAN+rVV10 relaxation of a molecule in our DFT code, with the learned potential PET-MAD choosing the steps (5 atoms): 17 s on 8 vCPUs (AMD EPYC).", "r²SCAN+rVV10 single point of a molecule in our DFT code, with a search for lower electronic states (5 atoms): 21 s on 8 vCPUs (AMD EPYC).", "r²SCAN+rVV10 search for saddles and their ends in our DFT code, with the learned potential PET-MAD choosing the steps (149 atoms): 2,047 s on 16 vCPUs (Intel Xeon).", "search for the lowest product with the learned potential PET-MAD and D3(BJ) (149 atoms): 475 s on 16 vCPUs (AMD EPYC).", "rev-vdW-DF2 single point in our DFT code, with a search for lower electronic states, 2 runs (144 to 149 atoms): 211 to 344 s each on 16 vCPUs (AMD EPYC, AMD EPYC 9755).", "RPBE single point in our DFT code, with a search for lower electronic states, 2 runs (144 to 149 atoms): 157 to 168 s each on 16 vCPUs (AMD EPYC).", "HSE06-D3(BJ) single point in our DFT code, with a search for lower electronic states (149 atoms): 40 s on one H100.", "rev-vdW-DF2 single point of a molecule in our DFT code, with a search for lower electronic states (5 atoms): 11 s on 8 vCPUs (AMD EPYC).", "RPBE single point of a molecule in our DFT code, with a search for lower electronic states (5 atoms): 7 s on 8 vCPUs (AMD EPYC).", "HSE06-D3(BJ) single point of a molecule in our DFT code, with a search for lower electronic states (5 atoms): 16 s on 8 vCPUs (AMD EPYC).", "HSE06-D3(BJ) single point in our DFT code, with a search for lower electronic states (144 atoms): 35 s on one H200.", "rev-vdW-DF2 single points on 3 structures in our DFT code, with a search for lower electronic states (149 atoms): 633 s on 16 vCPUs (AMD EPYC).", "RPBE single points on 3 structures in our DFT code, with a search for lower electronic states (149 atoms): 587 s on 16 vCPUs (AMD EPYC).", "HSE06-D3(BJ) single points on 3 structures in our DFT code, with a search for lower electronic states (149 atoms): 118 s on one H200.", "r²SCAN+rVV10 force constants by finite differences in our DFT code, 4 runs (144 to 149 atoms): 1,341 to 2,128 s each on 16 vCPUs (AMD EPYC, Intel Xeon).", "r²SCAN+rVV10 force constants by finite differences in our DFT code (5 atoms): 58 s on 8 vCPUs (AMD EPYC)."]}